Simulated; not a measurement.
{"formula": "AuRu2O3F6", "space_group": "Cm", "property": "electric field gradients and quadrupole couplings", "method": {"name": "r²SCAN", "program": "dft", "known_error": "These runs use the DFT code's usual PAW data, as the ground state did."}, "notes": ["The gradients are for atoms at rest. Vzz is the tensor's principal value of largest size. A coupling is the size of eQVzz/h, for the isotope's tabulated quadrupole moment Q (Stone, IAEA, INDC(NDS)-0833, 2021). A site's number counts its element's sites in the structure's order.", "Spin–orbit coupling is left out, which can move the gradients at and beside Au. In our tests it moved some heavy elements' by next to nothing, and Bi's in Bi₂Se₃ by over half.", "The gradients are those of the magnetic state, whose order, uneven filling of the orbitals or slight distortion can give a site a gradient or an asymmetry that the structure's symmetry forbids. Where it makes a site's atoms differ, the largest is given. An NQR line leaves out the hyperfine field of that order, which would split it.", "The gradient at Ru depends on how its open d shell is filled, which spin–orbit coupling, left out here, can change. In our tests on four salts of Fe with nearly degenerate d orbitals, the splittings were mostly 1.6 to 3 times too large.", "The remaining notes are on the crystal's structure and ground state.", "The magnetic orders were compared without spin–orbit coupling, which is strong on Ru, and can change which is lowest.", "r²SCAN can choose the wrong magnetic order, or give one to a crystal that really has none."], "caution": "The crystal's structure or ground state is in some doubt; see the notes after the results.", "values": {"sites": {"Au": {"Vzz_1e21_V_per_m2": -6.55, "asymmetry": 0.31, "Vzz_axis": "along a", "isotope": "197Au", "quadrupole_coupling_size_MHz": 86.7, "highest_NQR_line_MHz": 44.0}, "Ru1": {"Vzz_1e21_V_per_m2": -7.62, "asymmetry": 0.19, "isotope": "101Ru", "quadrupole_coupling_size_MHz": 84.7, "highest_NQR_line_MHz": 25.2}, "Ru2": {"Vzz_1e21_V_per_m2": -9.03, "asymmetry": 0.24, "isotope": "101Ru", "quadrupole_coupling_size_MHz": 100, "highest_NQR_line_MHz": 29.8}, "O1": {"Vzz_1e21_V_per_m2": 6.59, "asymmetry": 0.03, "isotope": "17O", "quadrupole_coupling_size_MHz": 4.08, "highest_NQR_line_MHz": 1.22}, "O2": {"Vzz_1e21_V_per_m2": 9.4, "asymmetry": 0.21, "isotope": "17O", "quadrupole_coupling_size_MHz": 5.82, "highest_NQR_line_MHz": 1.73}, "F1": {"Vzz_1e21_V_per_m2": 15.2, "asymmetry": 0.03}, "F2": {"Vzz_1e21_V_per_m2": 13.8, "asymmetry": 0.0}, "F3": {"Vzz_1e21_V_per_m2": 16.5, "asymmetry": 0.52}, "F4": {"Vzz_1e21_V_per_m2": 20.2, "asymmetry": 0.17}}}, "structure": {"cell": {"a": 9.005, "b": 5.48, "c": 7.48, "beta": 109.15}, "sites": [["Au", "2a", 0, 0, 0], ["Ru", "2a", 0.3281, 0, 0.6588], ["Ru", "2a", 0.5997, 0, 0.4031], ["O", "2a", 0.4209, 0, 0.473], ["O", "4b", 0.1919, 0.25, 0.5664], ["F", "2a", 0.2821, 0, 0.888], ["F", "2a", 0.7653, 0, 0.303], ["F", "4b", 0.4957, 0.2395, 0.7939], ["F", "4b", 0.4966, 0.2423, 0.205]], "relaxed_in": "r²SCAN", "starting_structure": "a calculated one from the Alexandria database"}, "ground_state": {"method": "r²SCAN", "program": "dft", "energy_above_hull_meV_per_atom": 56, "magnetic_order": "ferrimagnetic"}, "notes_on_the_results": {"notes": ["By Löwdin's projections in the DFT code, Au's d orbitals hold 9.19 electrons, and dxy + dx²−y² − (dxz + dyz)/2 − dz² is −0.48, with z along the axis of Vzz. These counts move charge from anions to cations, so they compare only between sites with like neighbours, and to about 0.03 electron. A positive imbalance makes Vzz more positive, but uneven p orbitals, which aren't counted, often outweigh it.", "The gradient at Au is less sure than the known error says. Those of linear gold(I) were 11 to 38% too small, and those of square-planar gold(III) up to 1.9 mm/s off, most of all where the measured one is near zero.", "The remaining notes are on the crystal's structure and ground state.", "The crystal's relaxation began in space group C2/m with 12 atoms in the primitive cell, and didn't keep that symmetry.", "Without a U, the gap in r²SCAN of a compound with moments on an open d shell can be several times too narrow.", "We don't give the ground state's band gap and the band gap with spin–orbit coupling, which are in doubt."]}, "run_times": {"this_property": ["r²SCAN single point with electric field gradients (12 atoms, 240 k-points, spin-polarised): 3.7 min on 4 vCPUs (Intel Xeon).", "r²SCAN single point (12 atoms, 240 k-points, spin-polarised): 34 s on 16 vCPUs (AMD EPYC).", "Together these used 24 vCPU-minutes."]}}